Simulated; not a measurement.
{"formula": "AgIn4SnS8", "space_group": "R3m", "property": "optical response and colour of a metal", "method": {"name": "r²SCAN", "program": "dft", "known_error": "In our tests on 21 metals, its reflectance near 633 nm missed the measured one by 4 percentage points in the median, but by 19 to 28 in copper, TiN and AuAl₂, and in an earlier test by 38 in VN."}, "notes": ["The spectrum is that of independent particles, without local fields or spin–orbit coupling. The free electrons' damping isn't calculated, but taken as 0.1 eV. The transitions between bands are smeared by 0.1 eV, and their lifetimes, which would smooth peaks and dips, are left out.", "A reflectance is a flat surface's at normal incidence, and the colour is that of its mirror reflection in daylight. They and ε are means over polarisations. The film is free-standing and has that mean ε, and the sunlight is AM1.5G. The sphere is far smaller than the wavelength, and a value for a range is a mean over photon energy.", "The lowest plasmon is taken as the first energy at which ε₁ rises through zero with an ε₂ under 2, or under 5 if that zero is sharp. The strongest peak of energy loss can lie far higher. Over 8 eV ε₁ often grazes zero, so the plasmon can be many eV wide, and another zero could have counted. Its energy hasn't been tested against measurement."], "structure": {"cell": {"a": 7.773, "c": 18.761}, "sites": [["Ag", "3a", 0, 0, 0], ["In", "3a", 0, 0, 0.2458], ["In", "9b", 0.1731, 0.8269, 0.456], ["Sn", "3a", 0, 0, 0.6297], ["S", "3a", 0, 0, 0.3824], ["S", "3a", 0, 0, 0.8658], ["S", "9b", 0.1573, 0.8427, 0.7106], ["S", "9b", 0.1774, 0.8226, 0.2035]], "relaxed_in": "r²SCAN", "starting_structure": "a calculated one from the Alexandria database"}, "values": {"unscreened_plasma_energy_of_free_electrons_eV": 2.04, "least_unscreened_plasma_energy_over_polarisations_eV": 1.84, "polarisation_of_plasmon_and_onset": "across c", "lowest_plasmon_eV": 16.08, "interband_onset_eV": 0.5, "reflectance_percent": {"450 nm": 27, "550 nm": 22, "633 nm": 20, "650 nm": 20}, "permittivity_at_633_nm": {"ε1": 6.9, "ε2": 1.2}, "interband_ε2": {"0.5 eV": 0.78, "0.75 eV": 2.5, "1 eV": 0.48, "1.25 eV": 1.3, "1.5 eV": 0.57, "2 eV": 1.0, "3 eV": 3.4, "5 eV": 10}, "colour_CIELAB": {"L*": 54, "a*": -1, "b*": -8, "C*": 8}, "sunlight_absorbed_by_an_opaque_piece_percent": 78, "daylight_through_a_10_nm_film_percent": 81, "width_of_hyperbolic_range_eV": 0.0, "absorption_of_a_small_sphere_in_water_um2_per_um3": {"400 to 700 nm": 2.9, "700 to 1350 nm": 2.0}, "mean_interband_ε2_from_800_to_2500_nm": 1.3}, "ground_state": {"method": "r²SCAN", "program": "dft", "energy_above_hull_meV_per_atom": 36, "magnetic_order": "none"}, "notes_on_the_results": {"notes": ["The free electrons' plasma energy is 2.04 eV (2.1 across c and 1.8 along c). The plasmon is given for light polarised across c, where the crystal conducts best. That polarisation's ε₁ first rises through zero at 0.86 eV, but with an ε₂ of 2.2 that is too damped to count as a plasmon. With such a loss a zero counts only if its width is under a fifth of its energy, and this one's width is 0.25 eV, which depends on the assumed damping. The lowest zero that is sharp, or has little loss, is the plasmon at 16.08 eV.", "Up to 8 eV, the mean ε₂ of the transitions between bands has 5 peaks, of which the lowest in energy and the most prominent are 3.3 at 0.7 eV, 1.4 at 1.3 eV, 10 at 4.9 eV and 11 at 5.8 eV. For light polarised across c, the ε₂ of the transitions between bands first reaches 1 at 0.50 eV. A clear window, in which it stays under 1 just above the plasmon, is looked for only where the plasmon lies under 5 eV.", "At 633 nm, depending on the polarisation, it reflects 20% across c and 22% along c, a contrast of 2 points.", "Between 0.5 and 5 eV, a small sphere of it in water absorbs with its most prominent peak at 0.53 eV, where its cross-section for each volume is 14 μm² per μm³ and ε is −3.0 + 2.6i for the polarisation that absorbs most. By 5 eV that cross-section has risen further, to 32. The sphere's plasmon needs ε₁ near −3.5 and a small ε₂.", "From 0.63 eV to 0.85 eV, ε₁ is negative for one polarisation and positive for another. But to count as hyperbolic it has to be larger in size than ε₂ in both, and no such range is 0.05 eV wide. Within that stretch it comes nearest at 0.76 eV, where ε is −1.6 + 3.9i across c and 1.4 + 1.9i along c."]}, "run_times": {"this_property": ["r²SCAN single point with independent-particle optics (14 atoms, 6×6×6 k-mesh, 92 empty bands): 41 min on 4 vCPUs (AMD EPYC)."]}}